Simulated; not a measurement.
{"formula": "C9H6Br2Cl2N4O2", "space_group": "P-1", "property": "orbital make-up of the electronic states", "method": {"name": "r²SCAN+rVV10, with Löwdin's projections of the states", "program": "our DFT code", "known_error": "In our tests on 61 crystals, our DFT code and VASP agreed within 0.05 eV on a centre and 1 point on a share nine times in ten, but another choice of orbitals often changes a share by 10 to 60% of itself, and typically moves a centre by 0.1 eV, or by 0.3 for an early metal's d and 0.7 for a metal's p."}, "notes": ["Our DFT code projects the states on free atoms' orbitals, made orthogonal by Löwdin's method, and our own script averages over energy, so counts and shares are approximate.", "A shell's centre is the mean energy of the middle 80% of its filled states, over all its element's atoms, and its marks are the means around their 10% and 90% points. Its count includes its share of the bonds, so a formally empty shell has one too.", "Energies are from the valence-band top, and states are counted down to −12 eV. A shell may have gaps between its marks, so its centre is a mean and needn't be a level. Weight in a distant band can pull a mark far out, and the centre too.", "The shares of the highest filled and the lowest empty state are means over any states that are degenerate with them. Those within 0.3 eV can differ, since a flatter band nearby can outweigh that state.", "The rest of the states lies in shells that aren't named, such as most elements' outer s, or in no orbital, as between the atoms.", "These states are calculated without spin–orbit coupling, which would split Br 4p."], "caution": "Some of these results are doubtful; see the notes after them.", "structure": {"cell": {"a": 6.832, "b": 8.559, "c": 10.973, "alpha": 99.58, "beta": 99.73, "gamma": 94.57}, "sites": [["C", "2i", -0.0023, 0.1143, 0.3665], ["C", "2i", 0.0861, 0.5393, 0.7594], ["C", "2i", 0.0912, 0.5301, 0.229], ["C", "2i", 0.1443, 0.0271, 0.1847], ["C", "2i", 0.1473, 0.6797, 0.8645], ["C", "2i", 0.1528, 0.4398, 0.1152], ["C", "2i", 0.1497, 0.1316, 0.2995], ["C", "2i", 0.1602, 0.0019, 0.6827], ["C", "2i", 0.1665, 0.0991, 0.8008], ["H", "2i", 0.0067, 0.2264, -0.0124], ["H", "2i", 0.0025, 0.1911, 0.4562], ["H", "2i", 0.2904, 0.9552, 0.0395], ["H", "2i", 0.3198, 0.2883, 0.9344], ["H", "2i", 0.4182, 0.1113, 0.1538], ["H", "2i", 0.4312, 0.2311, 0.8068], ["O", "2i", 0.2953, 0.7755, 0.885], ["O", "2i", 0.3042, 0.4669, 0.0745], ["N", "2i", -0.0013, 0.6811, 0.9358], ["N", "2i", 0.0141, 0.0826, 0.8626], ["N", "2i", 0.2933, 0.035, 0.1192], ["N", "2i", 0.3228, 0.2085, 0.8554], ["Br", "2i", 0.2312, 0.4816, 0.6352], ["Br", "2i", 0.2504, 0.7012, 0.3324], ["Cl", "2i", 0.3507, 0.0286, 0.5998], ["Cl", "2i", 0.3492, 0.2777, 0.3545]], "relaxed_in": "r²SCAN+rVV10", "starting_structure": "a measured one from the Crystallography Open Database"}, "values": {"filled_shells": {"C 2p": {"electrons_per_atom": 2.2, "centre_eV": -6.33, "lower_mark_eV": -10.2, "upper_mark_eV": -2.0}, "H 1s": {"electrons_per_atom": 0.5, "centre_eV": -7.96, "lower_mark_eV": -10.3, "upper_mark_eV": -5.7}, "O 2p": {"electrons_per_atom": 4.5, "centre_eV": -4.81, "lower_mark_eV": -7.9, "upper_mark_eV": -2.3}, "N 2p": {"electrons_per_atom": 3.8, "centre_eV": -5.73, "lower_mark_eV": -10.3, "upper_mark_eV": -1.5}, "Br 4p": {"electrons_per_atom": 4.9, "centre_eV": -3.9, "lower_mark_eV": -7.1, "upper_mark_eV": -2.1}, "Cl 3p": {"electrons_per_atom": 5.1, "centre_eV": -4.26, "lower_mark_eV": -7.5, "upper_mark_eV": -2.3}}, "shares_within_0.3_eV_of_the_valence_band_top_percent": {"C 2p": 52, "N 2p": 29, "Cl 3p": 15, "O 2p": 1, "Br 4p": 1, "the rest": 2}, "shares_within_0.3_eV_of_the_conduction_band_bottom_percent": {"C 2p": 61, "O 2p": 27, "Br 4p": 7, "Cl 3p": 1, "N 2p": 1, "the rest": 3}, "shares_of_the_highest_filled_state_percent": {"C 2p": 49, "N 2p": 31, "Cl 3p": 16, "O 2p": 1, "Br 4p": 1, "the rest": 2}, "shares_of_the_lowest_empty_state_percent": {"C 2p": 62, "O 2p": 28, "Br 4p": 6, "the rest": 3}}, "ground_state": {"method": "r²SCAN+rVV10", "program": "our DFT code", "energy_above_hull_meV_per_atom": 217, "magnetic_order": "none"}, "notes_on_the_results": {"notes": ["What a shell has below the lowest energy that is counted, as in the 2s bands of N, O and F, is left out, so its count can be short. That limit may run through a band here, so the marks and centres of C 2p, H 1s and N 2p may depend on it.", "The remaining notes are on the crystal's structure and ground state.", "In our tests on crystals of molecules, so narrow a gap in r²SCAN+rVV10 was typically 25 to 40% narrower than HSE06's, which may itself be too narrow."]}, "run_times": {"this_property": ["Our DFT code, r²SCAN+rVV10 single point with density of states (50 atoms, 60 k-points, 378-point k-mesh for the density of states): 4.2 min on 16 vCPUs (Intel Xeon)."]}}